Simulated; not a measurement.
{"film": "amorphous In–Ga–Zn oxide (In:Ga:Zn = 1:1:4)", "defect": "two H in an oxygen vacancy", "method": "Plane-wave PAW DFT in VASP 6.6.1, with the potentials In_d, Ga_d_GW, Zn, O and H, at 450 eV, in a periodic amorphous cell of about 72 metal atoms, made self-consistent at the one k-point (¼, ¼, ¼). Each run begins with a rough one in PBEsol, which in a charged cell gives a BRMIX warning, as it starts from neutral atoms. Every run is a single point at a structure that r²SCAN relaxed in our DFT code, in a cell that a learned potential had quenched. A defect's structure is a minimum from a search about one site. It needn't be the lowest there, nor its charge the stable one. The cell has one defect for about 100 O, and a uniform background cancels any charge. Its O are matched to the perfect film's by the least movement, which also names any vacant site, and a distance from the defect is from the nearest of that site and its H. r²SCAN and LAK are meta-GGAs, and HSE06 is a screened hybrid. A shift is a core electron's binding energy, as XPS sees it, less its element's mean in the perfect cell. An initial-state shift has no hole, and is that of the depth of r²SCAN's 1s level, for the metals too. A shift with the hole comes from the cost in total energy of taking an electron from one atom's O 1s, In 3d, Ga 2p or Zn 2p shell and out of the cell, while the valence electrons relax, without spin, and the atoms and the other core electrons are held. That cost less the 1s level's depth is set against its mean over eight O, or two atoms of that metal, drawn at random from the perfect cell, and the difference is added to the initial-state shift. A defect's cell is aligned with the perfect one on the levels of the half of the atoms that lie furthest from the defect. The atoms described are any hydroxyl's O, the nearest metal to any H on metal and, where electrons are trapped, the nearby metal or pair of metals whose spheres gain most s electrons in r²SCAN. Beside an H, those must also match the metals that hold the electrons in our DFT code. If that leaves no O or no metal, the most changed one is added, which is that within 4 Å whose 1s level the defect moves most, up or down. In, Ga and Zn count as bonded to O within 2.65, 2.35 and 2.5 Å, and to H within 2.45, 2.2 and 2.25, and H to O within 1.3.", "film's_making": "The film is modelled by 6 cubic, periodic and stoichiometric cells of 156 atoms, with no surface and no hydrogen of their own. A learned potential cooled each from a melt, at 10 K/ps from 1,900 to 700 K, at no pressure. 2 more of this film's cells were dropped for beginning to crystallise. r²SCAN relaxed the cells to zero pressure, though a cube keeps a shear stress of about 1 GPa, and aged them: it put a vacancy (neutral, and +2) or a proton at each O, or a hydride beside each metal atom, relaxed, undid that and relaxed again, and kept any form that was over 0.04 eV lower with no O–O or metal–metal bond. A wider search can still find lower ones. A sputtered or ALD film isn't made so, and its structure may differ.", "known_errors": "An initial-state shift can have the wrong sign beside a defect: in our first 450 or so defects, r²SCAN's hole added 0.4 to 1.0 eV at a hydroxyl, and took 0.3 to 1.0 eV from a metal with trapped electrons, 0.2 ± 0.1 from a hydride's metal and 0.1 ± 0.2 from an O beside a vacancy. Beside a charged defect that was alone, with no free carriers, the shifts would be roughly 0.2 eV higher for each positive charge and lower for each negative one, which can be 100% of them, and that isn't added. The few drawn atoms leave the zero of the shifts with a hole unsure by about 0.04 eV, or 8% of a shift of 0.5 eV. In five defects' cells, a cutoff of 600 eV or four k-points moved r²SCAN's shifts by at most 0.01 eV, or 2% of their mean size. Between gases, such shifts were within about 5% of those of PySCF with all electrons, though each metal had only two or three gases. No larger cell was tried, and no second code has repeated a film.", "lab_check": "Against hydroxyls' measured O 1s shifts in eight crystalline hydroxides and oxyhydroxides, r²SCAN's were 14% (0.16 eV) off on average, mostly too small, which passes our bar of 25%. LAK's and HSE06's were 12% off. In amorphous InGaZnO₄, ZnGa₂O₄ and ZnAl₂O₄, seven separations of O 1s from a metal's line, less the same in that metal's own oxide, were 92% (0.23 eV) off in r²SCAN, which misses that bar, though the sources themselves scatter by 0.1 to 0.3 eV. The shifts of metal–metal bonds in GaSe and InSe had the right sign and were 33% too small, but are too few for a test. No shift at a vacancy or a hydride was checked.", "series": "XPS shifts: pairs of H in oxygen vacancies in amorphous In–Ga–Zn oxide (In:Ga:Zn = 1:1:4)", "cell": {"name": "cell 5, site 107", "atoms_with_no_defect": "In12 Ga12 Zn48 O84", "side_Å": 12.55, "film's_density_g/cm³": 5.7}, "charge": "+2", "hydrogen_is": "one H on metal and a hydroxyl", "metals_about_the_vacant_site_in_the_perfect_film": "InGaZn2", "atoms_within_4_Å_of_the_defect_or_described_below,_by_their_numbers_in_this_cell,_xyz_in_Å": "the vacant site: -0.03 -0.25 -0.27; H 155: 0.00 0.00 0.00; H 156: 2.07 0.35 -1.66; O 146: 2.69 0.86 -1.13; Ga 15: -0.38 1.57 -0.25; Zn 28: 0.30 -0.56 1.68; Zn 68: 3.41 -0.61 0.12; Zn 65: 4.29 1.54 -2.28; In 3: -1.06 -1.91 -2.01; O 116: 0.77 -2.56 -1.36; O 85: 0.03 2.13 -2.00; In 1: 1.89 3.07 -1.89; O 103: -2.20 1.75 -0.36; O 107: 0.43 2.68 0.98; O 140: 2.21 -0.95 1.61; O 122: -0.55 -2.42 1.69; O 95: -2.76 -0.91 -1.41; O 154: 3.08 2.57 -3.49; O 111: -0.59 0.55 2.97; O 149: 3.87 -2.11 -1.11; O 87: -2.85 -0.41 1.48; Ga 13: -3.26 0.27 -0.14; O 99: -0.58 -0.73 -3.59; In 9: 0.38 -3.70 0.33; Zn 51: 2.38 -3.21 -2.16; O 96: 5.66 0.28 -2.33; Zn 37: -0.51 1.39 -4.08; Zn 66: 1.92 1.90 -5.02; Zn 49: -0.38 2.57 2.76; Zn 62: -2.60 -2.26 1.69; O 100: 5.05 2.56 -0.63; Ga 21: 5.43 -1.58 -2.09", "about_this_form": ["This form is a minimum in r²SCAN, but not in HSE06. Relaxing it in HSE06 in our DFT code led to another structure, with a move of 0.6 Å and a formation energy about 0.1 eV lower. All values here, HSE06's included, are at r²SCAN's structure."], "atoms": [{"line": "O 1s of atom 146", "is": "a hydroxyl's O", "neighbours_(and_how_many_O_each_metal_has)": "Zn at 2.05 Å (4 O), Zn at 2.08 Å (4 O), In at 2.48 Å (5 O); H at 0.968 Å", "from_the_defect_Å": 0.97, "in_the_perfect_film": "Zn at 1.84 Å (3 O), Zn at 1.96 Å (5 O), In at 2.13 Å (5 O)", "moved_from_there_Å": 0.17, "initial-state_shift_in_r²SCAN_eV": 1.23, "of_which_the_change_from_the_perfect_film_eV": 1.35, "shift_with_the_hole_eV": {"r²SCAN": 1.93, "LAK": 2.07, "HSE06": 1.99}}, {"line": "Ga 2p of atom 15", "is": "the nearest metal to an H on metal", "neighbours": "O at 1.83, 1.85 and 1.88 Å; H at 1.63 Å; nearest metal Zn at 2.96 Å", "from_the_defect_Å": 1.63, "in_the_perfect_film": "O at 1.84, 1.84, 1.86 and 1.87 Å; nearest metal Zn at 2.97 Å", "moved_from_there_Å": 0.16, "initial-state_shift_in_r²SCAN_eV": 0.64, "of_which_the_change_from_the_perfect_film_eV": 0.54, "shift_with_the_hole_eV": {"r²SCAN": 0.42, "LAK": 0.43, "HSE06": 0.45}}], "other_atoms_within_4_Å": {"columns": "the atom (and its neighbours), its distance from the defect in Å, its initial-state shift in r²SCAN, and the change in that from the perfect film, in eV", "rows": ["Zn 28 (3 O and 1 H, was 4 O) 1.80 0.74 0.70", "Zn 68 (4 O, was 5 O) 2.42 0.59 0.43", "Zn 65 (4 O, was 3 O) 2.59 0.50 0.06", "In 3 (4 O, was 5 O) 2.61 0.56 0.27", "O 116 (In2Zn, was In2Zn2) 2.67 0.71 -0.09", "O 85 (InGaZn2) 2.73 0.70 0.41", "In 1 (5 O) 2.74 0.60 0.56", "O 103 (Ga2Zn) 2.83 0.00 0.18", "O 107 (GaZn2) 2.89 0.09 0.04", "O 140 (Zn4) 2.89 0.21 0.26", "O 122 (In2Zn2) 2.97 0.62 0.10", "O 95 (InGaZn) 3.03 0.07 0.20", "O 154 (InZn3) 3.05 0.50 0.93", "O 111 (In2Zn2) 3.08 -0.02 -0.01", "O 149 (GaZn3) 3.09 0.73 0.41", "O 87 (InGaZn) 3.24 -0.29 -0.04", "Ga 13 (4 O) 3.28 -0.21 0.11", "O 99 (In2Zn2) 3.40 0.18 0.16", "In 9 (4 O) 3.53 0.42 -0.11", "Zn 51 (4 O) 3.60 0.72 0.17", "O 96 (GaZn2) 3.65 -0.19 0.13", "Zn 37 (5 O) 3.68 0.16 0.21", "Zn 66 (4 O) 3.70 0.24 0.24", "Zn 49 (4 O) 3.79 0.20 -0.02", "Zn 62 (4 O) 3.81 -0.01 -0.04", "O 100 (GaZn3) 3.86 0.36 -0.03", "Ga 21 (4 O) 3.90 -0.04 0.09"]}, "initial-state_shifts_in_r²SCAN_of_the_cell's_82_O_other_than_a_hydroxyl's": {"mean_change_from_the_perfect_film_of_the_14_within_4_Å_eV": 0.19, "greatest_eV": {"here": 0.85, "at_the_same_sites_in_the_perfect_film": 0.85}, "number_over_+0.8_eV": {"here": 2, "at_the_same_sites_in_the_perfect_film": 1}}, "rough_addition_to_the_shifts_beside_the_defect_if_it_were_alone,_with_no_background_or_free_carriers,_as_a_point_charge_in_the_film's_calculated_static_permittivity_eV": 0.44, "mean_seconds_for_one_hole_on_16_vCPUs,_with_the_last_two_starting_from_r²SCAN's_orbitals": {"the start in PBEsol": 253, "r²SCAN": 391, "LAK": 452, "HSE06": 2884}, "run_times": ["r²SCAN ground state, with core levels and field gradients, in VASP, 2 runs (156 to 157 atoms): 602 to 663 s each on 16 vCPUs (AMD EPYC).", "single points with a core hole in r²SCAN, then LAK, then HSE06, in VASP, 2 runs (157 atoms): 3,269 to 4,696 s each on 16 vCPUs (AMD EPYC, Intel Xeon).", "LAK ground state, with core levels and field gradients, in VASP (157 atoms): 669 s on 16 vCPUs (Intel Xeon).", "HSE06 ground state, with core levels and field gradients, in VASP (157 atoms): 3,259 s on 16 vCPUs (AMD EPYC)."]}